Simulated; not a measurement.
{"formula": "TlScS2", "space_group": "P6_3/mmc", "property": "lattice thermal conductivity", "of": {"temperature_K": 300}, "method": {"name": "the phonons' Boltzmann equation with three-phonon, four-phonon and isotope scattering, and wave-like tunnelling between branches, on forces from r²SCAN", "program": "The DFT code, phono3py 4.13 and FourPhonon 1.3, with our own scripts for the force constants", "known_error": "In our test of r²SCAN near 300 K on 7 crystals with such strongly damped phonons, it was typically a factor of 1.4 from the measured value, and mostly too low."}, "notes": ["The crystal is taken as perfectly ordered, and any mixing of its elements on one kind of site, as in a solid solution, would usually lower the conductivity, and greatly if their masses differ widely.", "The conductivity is a mean over directions, for the perfect lattice as it is at 0 K, whether or not that survives to this temperature.", "The force constants were fitted to the forces in 78 randomly displaced supercells, with Born charges found by perturbation theory with r²SCAN.", "The strongest bonds set the cubic forces' share, which says little of a loosely held atom.", "The carriers' medians are weighted by the heat that each mode carries, and that of the free path needn't be the product of the other two. These medians follow whichever modes still carry the heat, so more scattering can raise them.", "The carriers' speed along a direction is only its part that way, and the figures that name no direction are of the mean.", "Branches are counted from the lowest at each wavevector.", "The phonons' mesh has 1,445 wavevectors, and a listed mode's share of the heat is that of all its equivalent wavevectors together. The modes nearest Γ also stand for the longer waves that the mesh misses, so their shares, and those of the lowest frequencies, depend on the mesh. The four-phonon rates are sampled at random, so the lifetime and share of a mode that is scattered mostly that way can be far off.", "Tunnelling between branches is in the conductivity, and is left out of the shares of the heat and of the medians.", "The grains' walls are taken to scatter every phonon. The values by axis within one grain have the bulk crystal's tunnelling.", "Wavevectors q are in the reciprocal axes of the conventional cell.", "The vibrations are calculated without spin–orbit coupling, which can shift them with such heavy atoms.", "The remaining notes are on the crystal's structure and ground state.", "With spin–orbit coupling a gap in r²SCAN is usually too narrow, so it needn't be nearer the real one than the gap without."], "caution": "Some of these results are doubtful; see the notes after them.", "values": {"conductivity_W_per_m_K": 2.3, "conductivity_by_axis_W_per_m_K": {"a": 2.9, "b": 2.9, "c": 1.2}, "isotopically_pure_conductivity_W_per_m_K": 2.3, "conductivity_in_100_nm_grains_W_per_m_K": 1.9, "conductivity_by_axis_within_one_100_nm_grain_W_per_m_K": {"a": 2.5, "b": 2.5, "c": 0.71}, "frequency_below_which_heat_is_carried_in_100_nm_grains_cm-1": {"50%": 133, "90%": 276}, "percent_of_heat_by_the_lowest_three_branches_in_100_nm_grains": 15, "lattice_thermal_diffusivity_mm2_per_s": 1.4, "isochoric_heat_capacity_MJ_per_m3_K": 1.67, "heat_carriers": {"median_free_path_nm": 5.1, "median_speed_km_per_s": 2.5, "median_lifetime_ps": 1.9, "percent_of_heat_capacity_that_carries_half_the_heat": 6.9}, "heat_carriers_along_the_best_direction": {"median_speed_km_per_s": 2.0, "median_lifetime_ps": 1.7, "percent_of_heat_capacity_that_carries_half_the_heat": 4.2}, "heat_carriers_along_the_worst_direction": {"median_speed_km_per_s": 2.2, "median_lifetime_ps": 17, "percent_of_heat_capacity_that_carries_half_the_heat": 0.1}, "frequency_below_which_heat_is_carried_cm-1": {"50%": 121, "90%": 272}, "percent_of_heat_by_frequency_cm-1": {"0 to 50": 31, "50 to 100": 8, "100 to 150": 27, "150 to 200": 15, "200 to 250": 6, "250 to 300": 9, "over 300": 3}, "percent_of_heat_by_branch": {"1": 4, "2": 8, "3": 13, "4": 2, "5": 4, "6": 1, "7 to 24": 67}, "modes_that_carry_the_most_heat": [{"branch": 3, "at": "q = (0, 0, 1/5)", "equivalent_wavevectors": 2, "frequency_cm-1": 19, "speed_km_per_s": 4.3, "lifetime_ps": 120, "percent_of_heat": 5.0}, {"branch": 3, "at": "q = (1/17, 0, 0)", "equivalent_wavevectors": 6, "frequency_cm-1": 23, "speed_km_per_s": 3.2, "lifetime_ps": 52, "percent_of_heat": 4.6}, {"branch": 2, "at": "q = (1/17, 0, 0)", "equivalent_wavevectors": 6, "frequency_cm-1": 14, "speed_km_per_s": 2.1, "lifetime_ps": 64, "percent_of_heat": 2.5}, {"branch": 3, "at": "q = (1/17, 0, 1/5)", "equivalent_wavevectors": 12, "frequency_cm-1": 29, "speed_km_per_s": 3.2, "lifetime_ps": 14, "percent_of_heat": 1.9}, {"branch": 2, "at": "q = (1/17, 0, 1/5)", "equivalent_wavevectors": 12, "frequency_cm-1": 18, "speed_km_per_s": 2.1, "lifetime_ps": 32, "percent_of_heat": 1.9}, {"branch": 5, "at": "q = (0, 0, 2/5)", "equivalent_wavevectors": 2, "frequency_cm-1": 38, "speed_km_per_s": 4.1, "lifetime_ps": 50, "percent_of_heat": 1.5}, {"branch": 1, "at": "q = (1/17, 0, 1/5)", "equivalent_wavevectors": 12, "frequency_cm-1": 17, "speed_km_per_s": 2.0, "lifetime_ps": 18, "percent_of_heat": 1.0}, {"branch": 5, "at": "q = (1/17, 0, 2/5)", "equivalent_wavevectors": 12, "frequency_cm-1": 41, "speed_km_per_s": 3.0, "lifetime_ps": 10, "percent_of_heat": 1.0}], "heat_capacity_weighted_anharmonic_linewidth_percent_of_frequency": 6.2, "that_linewidth_without_four_phonon_scattering_percent": 2.5, "cubic_forces_at_classical_thermal_displacements_percent_of_harmonic": 19, "four_phonon_percent_of_heat_carrying_phonons_scattering": 25, "tunnelling_percent_of_conductivity": 6}, "structure": {"cell": {"a": 3.785, "c": 14.961}, "sites": [["Tl", "2c", "1/3", "2/3", 0.25], ["Sc", "2a", 0, 0, 0], ["S", "4f", "1/3", "2/3", 0.5945]], "relaxed_in": "r²SCAN", "starting_structure": "a calculated one from the Materials Project"}, "ground_state": {"method": "r²SCAN", "program": "dft", "energy_above_hull_meV_per_atom": 0, "magnetic_order": "none"}, "notes_on_the_results": {"notes": ["The conductivity would be 45% higher without four-phonon scattering, and 1% higher in the relaxation-time approximation.", "Our own correction for the longest sound waves, which phono3py's mesh samples poorly, gives 7% of the conductivity.", "Tunnelling isn't calculated again for the mean values without four-phonon scattering, with one isotope of each element and in grains, but is held at 0.14 W/(m K).", "By the fitted force constants, the lowest optical mode at Γ is 33 cm⁻¹, moving the atoms mostly perpendicular to c, with 100% of its kinetic energy on Tl; and the lowest mode of the waves that double the cell, at A, is 23 cm⁻¹, moving the atoms mostly perpendicular to c, with 76% of its kinetic energy on Tl, 14% on S and 10% on Sc. Under 40 cm⁻¹ the fit can be off by tens of cm⁻¹, and can hide a weak instability.", "At 300 K its phonons are strongly damped. Heat then also shifts their frequencies, which is left out, and can change the value by a third or more.", "A separate calculation of its harmonic spectrum, by frozen waves, found no imaginary mode at its own wavevectors.", "The remaining notes are on the crystal's structure and ground state.", "Without spin–orbit coupling, a narrow gap in r²SCAN of a compound of Sb, Te, Hg or Tl can be too wide as well as too narrow."]}, "run_times": {"this_property": ["Drawing of randomly displaced supercells: 1 s on 4 vCPUs (Intel Xeon).", "r²SCAN single point, 62 runs: from 6 s (40 atoms, 10 k-points) to 21 s (40 atoms, 12 k-points) on 16 vCPUs (AMD EPYC), summing to 13 min.", "r²SCAN single point, 20 runs: from 17 s (40 atoms, 5 k-points) to 29 s (24 atoms, 20 k-points) on 4 vCPUs (AMD EPYC), summing to 7.8 min.", "r²SCAN DFPT permittivity and Born charges with their ground state (8 atoms, 98 k-points, further k-points of its own for the field's response): 39 s on 4 vCPUs (AMD EPYC).", "phono3py and FourPhonon, phonon Boltzmann transport with three-phonon scattering and randomly sampled four-phonon processes, after a fit of force constants to given forces (8 atoms, 1,445 three-phonon q-points): 3.2 min on 16 vCPUs (Intel Xeon).", "Together these used 5.0 vCPU-hours."]}}